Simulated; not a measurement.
{"formula": "TlPb2PuBr8", "space_group": "P2/m", "property": "electric field gradients and quadrupole couplings", "method": {"name": "r²SCAN+U (U = 1 eV on Pu)", "program": "dft", "known_error": "In our tests on 74 crystals, none a known magnet or with a U, 83 quadrupole couplings lay typically 10% from the measured ones, but small ones can be far off, and in four salts with nearly degenerate d orbitals Fe's Mössbauer splittings were mostly 1.6 to 3 times too large."}, "notes": ["The gradients are for atoms at rest. Vzz is the tensor's principal value of largest size. A coupling is the size of eQVzz/h, for the isotope's tabulated quadrupole moment Q (Stone, IAEA, INDC(NDS)-0833, 2021). A site's number counts its element's sites in the structure's order.", "Spin–orbit coupling is left out, which can move the gradients at and beside Tl, Pb and Pu. In our tests it moved some heavy elements' by next to nothing, and Bi's in Bi₂Se₃ by over half.", "We haven't compared a gradient at Tl and Pb with measurement, so the known error doesn't cover it.", "The remaining notes are on the crystal's structure and ground state.", "With spin–orbit coupling a gap in r²SCAN+U is usually too narrow, so it needn't be nearer the real one than the gap without.", "r²SCAN+U can choose the wrong magnetic order, or give one to a crystal that really has none."], "caution": "Some of these results are doubtful; see the notes after them.", "structure": {"cell": {"a": 6.921, "b": 9.202, "c": 7.185, "beta": 90.63}, "sites": [["Tl", "1a", 0, 0, 0], ["Pb", "2l", 0.5, 0.2467, 0.5], ["Pu", "1b", 0, 0.5, 0], ["Br", "2m", 0.2636, 0, 0.6286], ["Br", "2n", 0.2393, 0.5, 0.6686], ["Br", "4o", 0.2506, 0.2777, 0.1505]], "relaxed_in": "r²SCAN+U (U = 1 eV on Pu)", "starting_structure": "a calculated one from the Alexandria database"}, "values": {"sites": {"Tl": {"Vzz_1e21_V_per_m2": 3.92, "asymmetry": 0.77}, "Pb": {"Vzz_1e21_V_per_m2": -8.65, "asymmetry": 0.48}, "Pu": {"Vzz_1e21_V_per_m2": null}, "Br1": {"Vzz_1e21_V_per_m2": -16.3, "asymmetry": 0.48, "Vzz_axis": "at 86° to its shortest bond (to Pb)", "isotope": "79Br", "quadrupole_coupling_size_MHz": 122, "highest_NQR_line_MHz": 63.2}, "Br2": {"Vzz_1e21_V_per_m2": -14.9, "asymmetry": 0.63, "Vzz_axis": "at 81° to its shortest bond (to Pu)", "isotope": "79Br", "quadrupole_coupling_size_MHz": 111, "highest_NQR_line_MHz": 59.1}, "Br3": {"Vzz_1e21_V_per_m2": 14.1, "asymmetry": 0.74, "isotope": "79Br", "quadrupole_coupling_size_MHz": 105, "highest_NQR_line_MHz": 57.3}}}, "ground_state": {"method": "r²SCAN+U", "program": "dft", "energy_above_hull_meV_per_atom": 43, "magnetic_order": "ferromagnetic", "kind_of_order_is_decided_in_this_method": false}, "notes_on_the_results": {"notes": ["In 10²¹ V/m², Vzz comes out as −7.66 (asymmetry 0.92) at Pu. That isn't given as a value, since the f shell may be partly filled, and this calculation can't be relied on for which of its orbitals are filled.", "By Löwdin's projections, Br1's p orbital along the axis of Vzz holds 1.92 electrons, and the two across it 1.73 each on average; Br2's p orbital along the axis of Vzz holds 1.89 electrons, and the two across it 1.75 each on average; Br3's p orbital along the axis of Vzz holds 1.70 electrons, and the two across it 1.83 each on average. These counts move charge from anions to cations, so they compare only between sites with like neighbours, and to about 0.03 electron. In our tests an imbalance of under 0.2 electron followed the gradient poorly.", "The gradients are those of the magnetic state, whose order, uneven filling of the orbitals or slight distortion can give a site a gradient or an asymmetry that the structure's symmetry forbids. Where it makes a site's atoms differ, the largest is given. Vzz runs from +13.6 to +14.1 at Br3. An NQR line leaves out the hyperfine field of that order, which would split it.", "Where the asymmetry is near 1, Vzz's sign and axis say little.", "The remaining notes are on the crystal's structure and ground state.", "The ground state's moments on plutonium are the spins alone, without the orbital moments that spin–orbit coupling brings. The real moments on plutonium, and their order, may be quite different, or they may vanish.", "The magnetic order is undecided, since the lowest states are too close to rank with confidence.", "The gap depends on the order: in r²SCAN+U and on the same k-points, another state, with opposed spins and no net moment, has a gap that is 0.07 eV wider.", "An order of the f orbitals strains the crystal by up to 0.4% and shifts atoms by up to 0.02 Å, which is averaged out in the structure that is given.", "The electrons with a U may settle in several states, and this is the lowest that a search found in this cell."]}, "run_times": {"this_property": ["r²SCAN+U single point with electric field gradients (12 atoms, 96 k-points, spin-polarised): 50 s on 16 vCPUs (Intel Xeon).", "r²SCAN+U single point (12 atoms, 96 k-points, spin-polarised): 1.7 min on 16 vCPUs (Intel Xeon).", "Together these used 41 vCPU-minutes."]}}